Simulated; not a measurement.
{"material": "amorphous C₅₃B₂₈Si₁₉ at 2.455 g/cm³", "family": "covalent amorphous films", "design": {"base": "C", "second": "Si", "second_percent": 19, "third": "B", "third_percent": 28, "fourth": null, "fourth_percent": 0, "packing": 89}, "nominal_atomic_percent": {"B": 28.0, "C": 53.0, "Si": 19.0}, "method": "One cell of this glass, which learned potentials quenched from the melt and DFT then relaxed. One cell's values scatter about the glass's. Springs hindered gas molecules from forming while it was hot, and where there is Si they also hinder any O from bonding to C or H. The density is an input. So fast a quench leaves far more dangling bonds than a real film has, and the composition may really crystallise or unmix. VASP then calculated the cells in r²SCAN+rVV10 at one k-point, without spin. A cell counts as relaxed if no force is over 0.15 eV/Å. A learned potential proposes how the ions follow a strain or a field, and directions in which it slides are pinned. That can leave one cell's modulus a fifth too high. The moduli are Voigt's averages, an upper bound. Neighbours are counted within 0.4 Å of the sum of their covalent radii but not across four-membered rings, and their means are over the atoms other than hydrogen. The mean bond length averages each kind of bond's median, and leaves out bonds to hydrogen. The formation energy is from the elements' crystals and molecules, whose runs had their own cutoff and k-meshes, with no correction. The electrons' responses are plain r²SCAN's. The spectrum is of independent electrons on a finer mesh, with the empty bands raised by HSE06's shift. The index is at 633 nm, from ε∞ in a finite field, with that spectrum's dispersion. A defect's absorption can pull a cell's index below √ε∞.", "check_against_measurements": {"summary": "Against measurements on deposited films, at their measured densities, this method's mean error, and its root-mean-square error in a change, were: Young's modulus 15% high and 31% (9 cases, and 4 with no value); index 31% high and 76% (10 cases, and 7 with no value); dielectric constant κ 4% low and 23% (13 cases, and 1 with no value). Over amorphous materials of all sorts, they were 1% high and 2% for 50 bond lengths, and 1% high and 13% for 53 coordination numbers. The index did no better than predicting no change. No formation energy or thermal conductivity was compared.", "properties": {"Young's modulus": {"bar": "missed, with an error in a change of 31%, against a bar of 22% and 143% for predicting no change", "least_change_taken_as_resolved": "37%"}, "dielectric constant κ": {"bar": "missed, with an error in a change of 23%, against a bar of 15% and 40% for predicting no change", "least_change_taken_as_resolved": "27%"}, "mean bond length": {"bar": "missed, with an error in a change of 2.7% among films, against a bar of 2% and 22% for predicting no change", "least_change_taken_as_resolved": "4%"}, "mean coordination number": {"bar": "missed, with an error in a change of 13% (15% among films), against a bar of 10% and 69% for predicting no change", "least_change_taken_as_resolved": "17%"}}, "failed": {"refractive index": "an error in a change of 76%, against a bar of 3.5% and 18% for predicting no change"}}, "atoms_in_the_cell": {"B": 28, "C": 53, "Si": 19}, "density_g_per_cm3": 2.455, "youngs_modulus_gpa": 271.374, "mean_coordination": 3.72, "mean_bond_length_angstrom": 1.717, "formation_energy_ev_per_atom": 0.34, "pressure_gpa": -4.327, "static_dielectric_constant": 11.652, "refractive_index": 2.861, "bulk_modulus_gpa": 160.241, "shear_modulus_gpa": 111.425, "electronic_dielectric_constant": 8.629, "hse06_gap_between_levels_at_gamma_ev": 1.208, "failures": [], "structure_from_the_learned_potential": {"cubic_cell_side_angstrom": 9.987, "positions_angstrom": {"B": [[9.555, 0.199, 4.521], [2.042, 2.692, 0.258], [4.76, 9.7, 6.324], [0.324, 4.212, 0.912], [3.274, 9.432, 7.123], [0.544, 4.185, 4.451], [8.416, 7.076, 8.381], [8.54, 8.935, 0.366], [5.652, 6.278, 1.693], [1.619, 9.346, 6.701], [1.595, 0.636, 4.059], [5.826, 3.651, 2.332], [8.321, 4.164, 9.083], [2.763, 5.64, 5.211], [1.236, 2.706, 7.968], [3.212, 1.787, 5.22], [7.66, 1.989, 5.376], [5.718, 8.942, 0.815], [3.342, 0.403, 2.744], [9.091, 3.472, 7.063], [6.363, 0.883, 2.754], [9.578, 8.3, 8.807], [3.446, 7.914, 6.044], [2.785, 3.383, 5.724], [8.589, 6.97, 5.994], [4.701, 5.317, 3.067], [6.881, 5.489, 7.712], [7.055, 9.873, 5.226]], "C": [[9.274, 4.814, 7.875], [0.158, 8.865, 7.309], [7.509, 6.978, 4.75], [2.447, 8.993, 0.77], [7.742, 3.208, 6.285], [4.39, 7.518, 4.803], [6.667, 3.976, 5.339], [2.872, 1.585, 3.729], [8.675, 2.308, 0.92], [6.225, 2.403, 3.239], [2.609, 6.649, 6.525], [3.793, 0.986, 9.181], [3.95, 4.116, 2.066], [3.827, 9.491, 8.779], [2.041, 4.326, 4.672], [6.587, 2.673, 4.515], [1.64, 8.037, 1.566], [7.601, 0.94, 8.389], [2.803, 7.188, 9.078], [3.915, 5.58, 1.511], [5.214, 8.769, 9.206], [7.9, 8.23, 9.078], [6.55, 9.698, 3.768], [2.842, 8.636, 9.483], [9.118, 4.514, 4.029], [0.275, 0.548, 3.152], [2.19, 3.508, 8.81], [8.83, 8.12, 1.825], [4.963, 5.81, 0.342], [6.803, 4.213, 8.684], [8.966, 3.519, 0.355], [3.634, 3.759, 8.28], [6.275, 5.136, 2.645], [5.611, 6.276, 7.237], [9.668, 8.093, 6.065], [3.89, 0.911, 6.308], [2.755, 1.367, 0.216], [9.596, 3.323, 3.639], [0.225, 8.685, 4.844], [6.204, 9.217, 6.39], [8.347, 5.986, 7.329], [4.173, 5.953, 4.512], [0.793, 5.594, 0.428], [8.415, 0.639, 5.491], [5.77, 7.85, 1.966], [1.35, 9.596, 5.186], [0.053, 2.248, 7.353], [2.819, 0.321, 1.297], [1.269, 3.145, 1.586], [4.872, 3.236, 1.137], [3.724, 3.91, 6.843], [6.165, 0.455, 1.22], [2.18, 6.481, 7.846]], "Si": [[2.37, 6.449, 0.878], [1.021, 5.164, 8.589], [4.739, 6.967, 8.879], [7.825, 0.829, 0.26], [9.894, 2.089, 2.286], [4.708, 1.44, 0.802], [2.521, 3.322, 2.988], [7.334, 8.105, 3.028], [7.397, 5.253, 4.101], [9.158, 0.642, 7.212], [6.769, 2.502, 7.759], [0.321, 8.695, 2.824], [5.152, 4.194, 9.56], [5.996, 7.474, 5.807], [4.769, 8.818, 3.355], [6.68, 9.3, 8.189], [5.065, 4.919, 5.992], [0.071, 7.371, 0.592], [4.45, 2.012, 7.703]]}}, "structure_relaxed_by_dft": {"cubic_cell_side_angstrom": 9.987, "positions_angstrom": {"B": [[9.616, 0.194, 4.555], [2.145, 2.676, 0.342], [4.734, 9.679, 6.31], [0.31, 4.179, 0.911], [3.26, 9.444, 7.148], [0.524, 4.205, 4.406], [8.442, 7.056, 8.417], [8.569, 8.942, 0.353], [5.68, 6.288, 1.669], [1.596, 9.375, 6.715], [1.569, 0.624, 4.06], [5.919, 3.674, 2.32], [8.336, 4.145, 9.074], [2.747, 5.685, 5.17], [1.207, 2.704, 8.063], [3.192, 1.817, 5.254], [7.666, 1.955, 5.372], [5.706, 8.943, 0.81], [3.246, 0.377, 2.817], [9.092, 3.473, 7.053], [6.391, 0.89, 2.745], [9.573, 8.269, 8.804], [3.49, 7.932, 6.045], [2.725, 3.454, 5.715], [8.565, 6.969, 5.968], [4.697, 5.332, 3.044], [6.894, 5.499, 7.689], [7.065, 9.904, 5.213]], "C": [[9.27, 4.812, 7.857], [0.163, 8.862, 7.307], [7.492, 6.993, 4.747], [2.383, 8.978, 0.772], [7.745, 3.186, 6.272], [4.404, 7.538, 4.793], [6.659, 3.957, 5.349], [2.852, 1.599, 3.758], [8.664, 2.29, 0.921], [6.281, 2.423, 3.221], [2.602, 6.681, 6.495], [3.816, 0.96, 9.184], [3.949, 4.151, 2.065], [3.838, 9.475, 8.787], [2.027, 4.385, 4.651], [6.555, 2.645, 4.531], [1.603, 7.988, 1.572], [7.586, 0.941, 8.389], [2.786, 7.192, 9.067], [3.901, 5.593, 1.507], [5.196, 8.775, 9.206], [7.879, 8.213, 9.092], [6.568, 9.716, 3.756], [2.817, 8.633, 9.483], [9.093, 4.525, 4.036], [0.256, 0.512, 3.148], [2.229, 3.444, 8.869], [8.808, 8.077, 1.824], [4.939, 5.845, 0.329], [6.826, 4.222, 8.671], [8.97, 3.501, 0.343], [3.628, 3.722, 8.243], [6.296, 5.166, 2.617], [5.608, 6.288, 7.232], [9.657, 8.094, 6.044], [3.894, 0.925, 6.314], [2.955, 1.33, 0.366], [9.596, 3.326, 3.624], [0.251, 8.604, 4.836], [6.203, 9.247, 6.376], [8.341, 5.985, 7.299], [4.176, 5.952, 4.497], [0.787, 5.56, 0.445], [8.447, 0.633, 5.486], [5.764, 7.848, 1.945], [1.316, 9.608, 5.188], [0.04, 2.252, 7.416], [2.729, 0.249, 1.332], [1.268, 3.101, 1.555], [4.933, 3.319, 1.146], [3.655, 3.952, 6.838], [6.136, 0.456, 1.22], [2.182, 6.487, 7.821]], "Si": [[2.365, 6.422, 0.886], [1.006, 5.166, 8.605], [4.733, 6.975, 8.863], [7.813, 0.814, 0.255], [9.87, 2.071, 2.303], [4.837, 1.587, 0.714], [2.507, 3.332, 2.97], [7.327, 8.097, 3.015], [7.379, 5.25, 4.103], [9.143, 0.632, 7.225], [6.785, 2.506, 7.761], [0.297, 8.655, 2.821], [5.199, 4.23, 9.552], [5.996, 7.497, 5.8], [4.806, 8.806, 3.351], [6.667, 9.3, 8.186], [5.079, 4.938, 5.981], [0.026, 7.301, 0.587], [4.458, 1.971, 7.738]]}}, "run_times": ["melt and quenches on learned NEPs in LAMMPS, and an anneal on PET-MAD-S 1.6, 6 runs (100 atoms): 4,653 to 5,185 s each on 4 vCPUs (AMD EPYC).", "r²SCAN+rVV10 relaxation in VASP, 6 runs (100 atoms): 352 to 1,090 s each on 16 vCPUs (AMD EPYC, Intel Xeon).", "r²SCAN response to a field in VASP, 3 runs (100 atoms): 1,048 to 1,353 s each on 16 vCPUs (AMD EPYC, Intel Xeon).", "r²SCAN+rVV10 force constants in VASP, 2 runs (100 atoms): 418 to 424 s each on 16 vCPUs (AMD EPYC).", "r²SCAN+rVV10 elastic constants in VASP, 6 runs (100 atoms): 593 to 921 s each on 16 vCPUs (AMD EPYC).", "HSE06 levels in VASP, 4 runs (100 atoms): 59 to 98 s each on 16 vCPUs (AMD EPYC).", "r²SCAN optical spectrum in VASP, 4 runs (100 atoms): 161 to 326 s each on 16 vCPUs (AMD EPYC).", "r²SCAN response to a field in VASP, with no result: 50 s on 16 vCPUs (AMD EPYC).", "a step, with no result: 7,325 s on 16 vCPUs (AMD EPYC)."]}